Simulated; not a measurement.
{"formula": "NaBaTbCl6", "space_group": "P-31c", "property": "band gap", "method": {"name": "HSE06, without phonons or spin–orbit coupling", "program": "our DFT code"}, "notes": ["HSE06's band edges were sought on its k-mesh, at points where the ground state's bands lie at or near their edges, and where its own levels pointed to a narrower gap. So a place that symmetry doesn't fix is usually taken from those bands, and is only rough.", "Real 4f levels can lie within the gap, and absorb light below it.", "Coordinates of k are in the reciprocal axes of the conventional cell.", "The remaining notes are on the crystal's structure and ground state.", "Tb is calculated as trivalent, with its 4f electrons held in the core, so their moment and levels are left out. Its PAW file is pslibrary's, regenerated with an added f projector that was set by agreement with VASP."], "values": {"band_gap_eV": 6.72, "gap_type": "indirect", "valence_top_at": "near k = (0.22, 0.11, 0)", "conduction_bottom_at": "M", "least_direct_gap_eV": 6.76, "least_direct_gap_at": "M"}, "structure": {"cell": {"a": 6.984, "c": 13.006}, "sites": [["Na", "2c", "1/3", "2/3", 0.25], ["Ba", "2b", 0, 0, 0], ["Tb", "2d", "2/3", "1/3", 0.25], ["Cl", "12i", 0.0113, 0.3679, 0.6333]], "relaxed_in": "r²SCAN+rVV10", "starting_structure": "a calculated one from the Alexandria database"}, "ground_state": {"method": "r²SCAN+rVV10", "program": "our DFT code", "energy_above_hull_meV_per_atom": 59, "band_gap_eV": 5.82, "magnetic_order_without_4f_moments": "none"}, "notes_on_the_results": {"notes": ["At their nearest, the two edges' k-points lie 0.25 Å⁻¹ apart."], "on_the_method": {"known_error": "In our tests on 19 halides to which it gave over 6 eV, HSE06 was 2 eV narrower than the measured gap on average."}}, "run_times": {"this_property": ["Our DFT code, HSE06 single point with band energies (18 atoms, 12 k-points, bands at 3 k-points): 2.7 min on 16 vCPUs (Intel Xeon)."]}}